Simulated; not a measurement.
{"formula": "Na3MgHP2O8", "space_group": "P-1", "property": "Seebeck coefficient against doping and temperature", "of": {"carriers": "holes"}, "method": {"name": "Boltzmann equation at a constant relaxation time, on HSE06's bands with spin–orbit coupling, as our own script fitted them to its levels and r²SCAN's", "program": "The DFT code and BoltzTraP2 26.3.1", "known_error": "In our only tests with gaps over 1 eV in r²SCAN, on three oxides and TiCoSb, whose gaps reach 2.2 eV, it fell short of all 14 measured coefficients, typically by a third."}, "notes": ["BoltzTraP2 interpolated the bands from 303 k-points that symmetry leaves distinct, and misses further points near the edges by about 1 meV.", "Each mass is that of one parabolic band with as many holes and the same conductivity or Seebeck coefficient.", "While one sign of carrier conducts, the coefficient depends on how the relaxation time changes with energy, and not on its length. The second set of values has scattering in proportion to the density of states, which in doped crystals missed measurements by more, nearly always falling short, and sometimes had the wrong sign.", "Doping only moves the Fermi level in the static crystal's bands, which is crude at 10²¹ per cm³. Phonon drag and polarons are left out, and whether the crystal can be so doped or so heated isn't calculated.", "The remaining notes are on the crystal's structure and ground state.", "The gap in r²SCAN is typically 20 to 30% too narrow, by our tests."], "caution": "Some of these results are doubtful; see the notes after them.", "values": {"net_doping_per_cm3": [1e+18, 1e+19, 1e+20, 1e+21], "seebeck_coefficient_microvolt_per_K": {"300 K": [699, 501, 305, 125], "600 K": [776, 578, 380, 187], "900 K": [818, 619, 421, 225]}, "seebeck_coefficient_with_scattering_by_density_of_states_microvolt_per_K": {"300 K": [648, 450, 257, 93], "600 K": [731, 533, 336, 146], "900 K": [773, 575, 377, 181]}, "seebeck_coefficient_by_axis_microvolt_per_K": {"best conducting": {"300 K": [697, 499, 303, 124], "600 K": [773, 575, 377, 184], "900 K": [812, 613, 415, 218]}, "second": {"300 K": [704, 506, 310, 127], "600 K": [774, 576, 378, 182], "900 K": [814, 616, 417, 221]}, "third": {"300 K": [689, 491, 297, 144], "600 K": [845, 647, 451, 271], "900 K": [912, 714, 516, 320]}}, "conductivity_over_relaxation_time_1e18_per_ohm_m_s": {"300 K": [0.0095, 0.095, 0.95, 9.2], "600 K": [0.0084, 0.084, 0.84, 8.0], "900 K": [0.0068, 0.068, 0.68, 6.4]}, "conductivity_over_relaxation_time_by_axis_1e18_per_ohm_m_s": {"best conducting": {"300 K": [0.019, 0.19, 1.9, 18], "600 K": [0.016, 0.16, 1.6, 15], "900 K": [0.013, 0.13, 1.3, 12]}, "second": {"300 K": [0.009, 0.09, 0.9, 9.0], "600 K": [0.0081, 0.081, 0.8, 7.6], "900 K": [0.0064, 0.064, 0.64, 6.0]}, "third": {"300 K": [0.00082, 0.0082, 0.08, 0.69], "600 K": [0.00089, 0.0089, 0.089, 0.93], "900 K": [0.0011, 0.011, 0.11, 1.1]}}, "fermi_level_below_the_valence_band_top_eV": {"300 K": [-0.15, -0.09, -0.02, 0.06], "600 K": [-0.35, -0.23, -0.11, 0.03], "900 K": [-0.58, -0.4, -0.22, -0.03]}, "conductivity_mass_in_electron_masses": {"300 K": [3.0, 3.0, 3.0, 3.1], "600 K": [3.3, 3.3, 3.4, 3.5], "900 K": [4.1, 4.1, 4.2, 4.4]}, "seebeck_mass_in_electron_masses": {"300 K": [4.9, 4.9, 4.9, 4.8], "600 K": [4.5, 4.5, 4.5, 4.3], "900 K": [4.1, 4.1, 4.1, 4.0]}, "highest_power_factor_over_relaxation_time_1e10_W_per_m_K2_s": {"300 K": 15, "600 K": 28, "900 K": 32}, "doping_at_that_power_factor_per_cm3": {"300 K": 7e+20, "600 K": 1e+21, "900 K": 1e+21}, "seebeck_coefficient_at_that_power_factor_microvolt_per_K": {"300 K": 150, "600 K": 187, "900 K": 225}, "gap_of_these_bands_eV": 6.94}, "structure": {"cell": {"a": 5.148, "b": 5.196, "c": 6.806, "alpha": 90.42, "beta": 91.74, "gamma": 117.17}, "sites": [["Na", "1a", 0, 0, 0], ["Na", "2i", 0.3375, 0.7029, 0.713], ["Mg", "1b", 0, 0, 0.5], ["H", "1c", 0, 0.5, 0], ["P", "2i", 0.3384, 0.6451, 0.2568], ["O", "2i", 0.2114, 0.3177, 0.2887], ["O", "2i", 0.2146, 0.783, 0.4006], ["O", "2i", 0.2414, 0.6863, 0.0428], ["O", "2i", 0.3269, 0.2078, 0.7275]], "relaxed_in": "r²SCAN", "starting_structure": "a measured one from the Crystallography Open Database"}, "ground_state": {"method": "r²SCAN", "program": "dft", "energy_above_hull_meV_per_atom": 0, "magnetic_order": "none"}, "notes_on_the_results": {"notes": ["The bands are r²SCAN's, corrected by a fit to HSE06's own levels at 54 k-points. Near the edges the fit misses a point that is left out of it by about 1 meV, on average.", "The bands have a gap of 6.94 eV, against a gap of 5.84 eV in r²SCAN with spin–orbit coupling.", "Within 0.3 eV of their top, the valence bands have maxima at Γ (one valley), at the zone-boundary point k = (0, 0, 0.5) (one valley, 0.05 eV lower) and at the zone-boundary point k = (0, 0, 0.5) (one valley, 0.26 eV lower). Here k is in the reciprocal axes of the conventional cell. Valleys with a barrier of under 15 meV between them count as one.", "The values without an axis are for grains of all orientations side by side. In so low a symmetry the axes are the conductivity's principal ones, which are found anew at each doping and temperature. It can conduct under 5% as well along the third as it does at best, so the coefficient there is of little use.", "The highest power factor is sought among the dopings of 10¹⁷ to 10²¹ per cm³ that give the coefficient the carriers' own sign, and leave the Fermi level within 0.5 eV of the gap. At 600 and 900 K it is still rising at one of those limits."]}, "run_times": {"this_property": ["r²SCAN+SOC single point with band energies, 5 runs (15 atoms, 75 k-points): from 12 s (bands at 14 k-points) to 26 s (bands at 123 k-points) on 16 vCPUs (AMD EPYC), summing to 99 s.", "Gaussian-process model of a hybrid's correction to the bands, 3 runs: 3 s each on 4 vCPUs (AMD EPYC), summing to 9 s.", "HSE06+SOC single point with band energies, 2 runs (15 atoms, 24 k-points, light settings): 51 s (bands at 18 k-points) and 57 s (bands at 22 k-points) on 16 vCPUs (AMD EPYC).", "BoltzTraP2, band interpolation and Boltzmann transport (15 atoms, 7 bands, 303 irreducible k-points): 9 s on 4 vCPUs (AMD EPYC).", "BoltzTraP2, band interpolation and search for valleys (15 atoms, 7 bands, 303 irreducible k-points): 8 s on 4 vCPUs (AMD EPYC).", "Together these used 57 vCPU-minutes."]}}